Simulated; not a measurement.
{"reaction": "TiCp2Et2 → TiCp2HEt + C2H4", "what": "β-Hydride elimination from Et in bis(cyclopentadienyl)diethyltitanium, in the gas", "ligands": {"Cp": "cyclopentadienyl", "Et": "ethyl"}, "about": "Each species is calculated as one uncharged molecule in vacuum, in its lowest form found, whatever its form in a real solid, liquid or vapour. Molecules are chosen to fill series, and some have never been made.", "series": ["β-Hydride elimination from Et in MCp2Et2, in the gas", "β-Hydride elimination from X in TiCp2X2, in the gas"], "method": {"program": "The DFT code, in Gaussian basis sets, with all electrons and scalar relativity (X2C).", "structures": "Shapes, conformers and spins were searched with the learned potential OrbMol-v2. The lowest few of each spin were then relaxed in PBE0-D3(BJ), which also gave the harmonic vibrations. That used x2c-TZVPPall on C and H, and the energies' basis on other atoms.", "energies": "Single points on those structures, each with a search for lower electronic states, in x2c-TZVPPall (quadruple zeta from K on) with added diffuse functions, and with no counterpoise correction. Open shells are unrestricted, and so is a singlet where that lowers it. Each species has the spin that is lowest in ωB97M-V, which is the main method. ωB97M(2) is a double hybrid.", "CCSD(T)": "On restricted Hartree–Fock orbitals, in x2c-TZVPPall, plus MP2's change on going to x2c-QZVPPall with added diffuse functions. Hf to Hg instead have cc-pwCVTZ-PP and cc-pwCVQZ-PP, with core potentials. The valence is correlated, with any shells just under it, and the rest is frozen. It isn't extrapolated to a complete basis.", "thermal_terms": "An ideal gas at 1 bar, of rigid rotors with PBE0-D3(BJ)'s unscaled harmonic vibrations. The entropy of modes under about 100 cm⁻¹ is damped by Grimme's formula. Only one conformer counts, so entropies and free energies of floppy molecules are rough. All the methods share these terms, and the spin–orbit shift.", "charges_and_bond_orders": "Intrinsic charges and spin populations come from the DFT code's own form of intrinsic atomic orbitals, and bond orders are Wiberg–Mayer indices in similar orbitals.", "spin_orbit_coupling": "Only degenerate radicals' first-order lowering is counted, from their PBE0 orbitals, or for a free atom from the DFT code's built-in PBE atom."}, "check_against_measurements": "This kind of step is unchecked, as the check had no such case. On 16 measured enthalpies of reductive elimination (of H2, CH4, SiH4 or a halogen, mostly from groups 13 and 14), ωB97M-V is off by a mean of 11 kJ/mol (3.7%), and passes the marks that were set beforehand.", "check_of_the_search": "Of 139 random reactions that were searched again, with 2.5 times the effort and other random starts, 0 of 263 species and 2 of 32 saddles came out over 4 kJ/mol lower. The largest fall in a barrier was 41 kJ/mol (13%). The reaction enthalpies moved by a mean of 0.1 kJ/mol (0.04%). That leaves out 1 whose repeat hadn't ended.", "products_less_reactants": {"enthalpy_at_298_K_kJ_per_mol": {"ωB97M-V": 90.6, "PBE0-D3(BJ)": 103.8, "r²SCAN-D4": 100.3, "ωB97M(2)": 95.9, "CCSD(T)": 92.6}, "agreement": "The 5 values agree on its sign. They span 13 kJ/mol, or 15% of ωB97M-V's.", "its_parts_kJ_per_mol": {"ωB97M-V electronic energy": 107.5, "spin–orbit shift": 0.0, "PBE0-D3(BJ) zero-point energy": -19.3, "heating to 298 K": 2.5}, "PBE0-D3(BJ)_entropy_at_298_K_J_per_mol_K": 173, "ωB97M-V_Gibbs_energy_at_1_bar_kJ_per_mol": {"298 K": 39, "500 K": 4, "700 K": -29}, "D3(BJ)_dispersion's_part_of_PBE0's_value_kJ_per_mol": 20.5}, "barrier": {"path": "One step, in the reactant's spin, in which a hydrogen moves from the ligand's β carbon to the centre, through a four-membered ring. No other mechanism was searched, and one may be faster.", "search": "It's the lowest found in 40 tries with the learned potential OrbMol-v2, refined in PBE0-D3(BJ). It was followed downhill to both sides in PBE0-D3(BJ) too.", "check_against_measurements": "This reaction counts as unchecked, as the check had too few cases like it. A check on 9 measured activation energies (of β-hydride elimination from alkyls of B, Al and Ga, and of the decay of SiH4, Si2H6 and GeH4) missed its marks, as only 5 gave a saddle in PBE0. With ωB97M-V added for such saddles, 9 of the same cases give one, and ωB97M-V is off by a mean of 10 kJ/mol (6.3%), and most on Si2H6, whose saddle lies under its products. Its changes between like molecules are 83% off, and too few are clear for a verdict.", "from_the_separate_reactants_to_the_saddle_without_tunnelling": {"enthalpy_at_298_K_kJ_per_mol": {"ωB97M-V": 132.1, "PBE0-D3(BJ)": 132.5, "r²SCAN-D4": 130.1, "ωB97M(2)": 127.8, "CCSD(T)": 125.6}, "agreement": "The 5 values agree on its sign. They span 7 kJ/mol, or 5% of ωB97M-V's.", "its_parts_kJ_per_mol": {"ωB97M-V electronic energy": 141.7, "spin–orbit shift": 0.0, "PBE0-D3(BJ) zero-point energy": -8.6, "heating to 298 K": -1.0}, "PBE0-D3(BJ)_entropy_at_298_K_J_per_mol_K": -3, "ωB97M-V_Gibbs_energy_at_1_bar_kJ_per_mol": {"298 K": 133, "500 K": 135, "700 K": 137}, "D3(BJ)_dispersion's_part_of_PBE0's_value_kJ_per_mol": -2.3}, "saddle_in_PBE0-D3(BJ)": {"imaginary_wavenumber_cm⁻¹": 112, "breaking": [{"bond": "C–H", "length_Å": 2.133, "order": 0.06}, {"bond": "Ti–C", "length_Å": 3.113, "order": 0.11}], "forming": [{"bond": "Ti–H", "length_Å": 1.672, "order": 0.72}], "moving_hydrogen's_intrinsic_charge_e": -0.15, "centre's_intrinsic_charge_e": 1.06, "atoms_Å": "Ti 0.000 0.000 0.000; C -1.039 -2.048 -0.458; C -0.146 -1.777 -1.524; C -0.598 -0.630 -2.199; C -1.782 -0.198 -1.558; C -2.061 -1.083 -0.505; H -0.971 -2.866 0.241; H 0.720 -2.360 -1.788; H -0.148 -0.186 -3.071; H -2.360 0.676 -1.818; H -2.902 -1.018 0.163; C 2.130 -0.970 0.136; C 1.457 -1.250 1.352; C 1.263 -0.030 2.021; C 1.773 1.001 1.213; C 2.323 0.420 0.048; H 2.462 -1.695 -0.587; H 1.171 -2.224 1.714; H 0.787 0.100 2.976; H 1.732 2.056 1.437; H 2.836 0.941 -0.743; C -1.809 -0.624 2.627; C -1.435 0.505 1.675; H -0.940 -1.065 3.121; H -2.316 -1.450 2.120; H -2.484 -0.288 3.423; H -2.354 0.909 1.239; H -1.005 1.324 2.259; C -0.197 2.894 -1.008; C -1.034 2.937 0.027; H 0.848 3.157 -0.905; H -0.543 2.690 -2.013; H 0.622 0.938 -1.236; H -2.090 2.730 -0.088; H -0.698 3.198 1.021"}}, "rates": {"method": "Transition-state theory for this one path, with no tunnelling or recrossing. It's capped where the step or its reverse would outrun the collisions of hard spheres 5 Å across. It's the forward rate alone, in the high-pressure limit, so a small molecule at a reactor's pressure can be far slower, and a surface far faster. The rates aren't checked against measurements, and an error of 10 kJ/mol changes one 8-fold at 300 °C. The methods share their entropies, whose error can be tenfold too, and isn't in the spread.", "200 °C": {"log10_of_the_rate_per_s": {"ωB97M-V": -1.9, "PBE0-D3(BJ)": -1.9, "r²SCAN-D4": -1.6, "ωB97M(2)": -1.4, "CCSD(T)": -1.1}, "spread_across_methods_in_powers_of_ten": 0.8, "in_ωB97M-V": {"set_by": "the saddle", "ΔH_kJ_per_mol": 131, "log10_of_the_prefactor_of_exp(−ΔH/RT)_per_s": 12.6}}, "300 °C": {"log10_of_the_rate_per_s": {"ωB97M-V": 0.7, "PBE0-D3(BJ)": 0.7, "r²SCAN-D4": 0.9, "ωB97M(2)": 1.1, "CCSD(T)": 1.3}, "spread_across_methods_in_powers_of_ten": 0.6, "in_ωB97M-V": {"set_by": "the saddle", "ΔH_kJ_per_mol": 131, "log10_of_the_prefactor_of_exp(−ΔH/RT)_per_s": 12.6}}, "400 °C": {"log10_of_the_rate_per_s": {"ωB97M-V": 2.5, "PBE0-D3(BJ)": 2.5, "r²SCAN-D4": 2.7, "ωB97M(2)": 2.9, "CCSD(T)": 3.0}, "spread_across_methods_in_powers_of_ten": 0.5, "in_ωB97M-V": {"set_by": "the saddle", "ΔH_kJ_per_mol": 130, "log10_of_the_prefactor_of_exp(−ΔH/RT)_per_s": 12.7}}}, "species": [{"species": "TiCp2Et2", "name": "bis(cyclopentadienyl)diethyltitanium", "formula": "C14H20Ti", "spin": "singlet", "starts_relaxed": {"by the learned potential": 32, "by DFT, until clearly higher": 2}, "in_PBE0-D3(BJ)": {"bonds_to_the_centre": [{"ligand": "Cp", "count": 1, "binds": "by 5 of its 5 possible donor atoms", "distances_Å": {"Ti–C": [2.384, 2.385, 2.385, 2.385, 2.408]}, "sum_of_those_bonds'_orders": 1.19, "ligand's_intrinsic_charge_e": -0.28}, {"ligand": "Cp", "count": 1, "binds": "by 5 of its 5 possible donor atoms", "distances_Å": {"Ti–C": [2.364, 2.365, 2.403, 2.403, 2.422]}, "sum_of_those_bonds'_orders": 1.19, "ligand's_intrinsic_charge_e": -0.29}, {"ligand": "Et", "count": 2, "distances_Å": {"Ti–C": 2.168}, "bond_order": 0.78, "relaxed_force_constant_N_per_m": 141, "ligand's_intrinsic_charge_e": -0.33}], "angles_degrees": {"C–Ti–C": [92], "C–Ti–Cp": [106, 107], "Cp–Ti–Cp": [133]}, "centre's_charge_e": {"intrinsic": 1.24, "Bader": 1.8}, "dipole_moment_D": 1.28, "highest_filled_level_eV": -6.4, "orbital_gap_eV": 4.94, "zero_point_energy_kJ_per_mol": 788.2, "entropy_at_298_K_J_per_mol_K": 510, "strongest_harmonic_infrared_bands_[cm⁻¹,km/mol]": [[835, 319], [1049, 38], [3017, 152], [3073, 79], [3101, 110]], "atoms_Å": "Ti 0.000 0.000 0.000; C -1.108 -2.056 -0.484; C -0.084 -1.930 -1.438; C -0.351 -0.794 -2.220; C -1.572 -0.240 -1.778; C -2.038 -1.018 -0.707; H -1.166 -2.806 0.290; H 0.781 -2.567 -1.524; H 0.271 -0.407 -3.012; H -2.053 0.633 -2.184; H -2.941 -0.848 -0.145; C 2.297 -0.485 -0.280; C 1.827 -1.270 0.799; C 1.484 -0.399 1.848; C 1.735 0.916 1.421; C 2.240 0.864 0.111; H 2.639 -0.853 -1.234; H 1.746 -2.345 0.818; H 1.075 -0.686 2.803; H 1.521 1.813 1.980; H 2.512 1.712 -0.497; C -1.811 -0.829 2.559; C -1.316 0.317 1.693; H -0.991 -1.408 2.992; H -2.425 -1.535 1.994; H -2.425 -0.479 3.397; H -2.171 0.834 1.246; H -0.806 1.057 2.317; C 0.192 2.513 -2.040; C -0.281 2.040 -0.676; H 1.265 2.355 -2.186; H 0.008 3.582 -2.194; H -0.312 1.987 -2.854; H -1.366 2.174 -0.598; H 0.158 2.667 0.105"}}, {"species": "TiCp2HEt", "name": "bis(cyclopentadienyl)(ethyl)hydridotitanium", "formula": "C12H16Ti", "spin": "singlet", "starts_relaxed": {"by the learned potential": 32, "by DFT, until clearly higher": 2}, "in_PBE0-D3(BJ)": {"bonds_to_the_centre": [{"ligand": "Cp", "count": 1, "binds": "by 5 of its 5 possible donor atoms", "distances_Å": {"Ti–C": [2.358, 2.358, 2.365, 2.367, 2.389]}, "sum_of_those_bonds'_orders": 1.22, "ligand's_intrinsic_charge_e": -0.27}, {"ligand": "Cp", "count": 1, "binds": "by 5 of its 5 possible donor atoms", "distances_Å": {"Ti–C": [2.334, 2.35, 2.375, 2.386, 2.395]}, "sum_of_those_bonds'_orders": 1.22, "ligand's_intrinsic_charge_e": -0.28}, {"ligand": "H", "count": 1, "distances_Å": {"Ti–H": 1.694}, "bond_order": 0.79, "relaxed_force_constant_N_per_m": 164, "ligand's_intrinsic_charge_e": -0.24}, {"ligand": "Et", "count": 1, "distances_Å": {"Ti–C": 2.157}, "bond_order": 0.77, "relaxed_force_constant_N_per_m": 145, "ligand's_intrinsic_charge_e": -0.35}], "angles_degrees": {"C–Ti–Cp": [107, 108], "C–Ti–H": [94], "Cp–Ti–Cp": [137], "Cp–Ti–H": [101]}, "centre's_charge_e": {"intrinsic": 1.14, "Bader": 1.77}, "dipole_moment_D": 1.56, "highest_filled_level_eV": -6.39, "orbital_gap_eV": 4.86, "zero_point_energy_kJ_per_mol": 634.7, "entropy_at_298_K_J_per_mol_K": 463, "strongest_harmonic_infrared_bands_[cm⁻¹,km/mol]": [[804, 64], [832, 67], [839, 117], [1699, 153], [3016, 86]], "atoms_Å": "Ti 0.000 0.000 0.000; C -0.419 -1.830 1.427; C -1.452 -1.797 0.472; C -0.875 -2.052 -0.794; C 0.504 -2.254 -0.613; C 0.793 -2.096 0.754; H -0.528 -1.665 2.485; H -2.495 -1.617 0.665; H -1.401 -2.063 -1.736; H 1.223 -2.452 -1.391; H 1.770 -2.160 1.208; C 0.438 2.186 -0.876; C 1.670 1.597 -0.548; C 1.839 0.459 -1.361; C 0.710 0.365 -2.211; C -0.156 1.428 -1.905; H -0.009 3.036 -0.385; H 2.348 1.933 0.221; H 2.689 -0.205 -1.355; H 0.537 -0.398 -2.953; H -1.113 1.624 -2.361; H -1.600 0.547 -0.098; C 1.551 0.476 2.776; C 0.343 0.876 1.942; H 1.609 1.034 3.717; H 1.537 -0.584 3.039; H 2.492 0.655 2.246; H -0.581 0.632 2.481; H 0.337 1.960 1.806"}}, {"species": "C2H4", "name": "ethylene", "formula": "C2H4", "smiles": "C=C", "spin": "singlet"}], "run_times": ["search over shapes, conformers and spins, with the learned potential OrbMol-v2, 3 runs (6 to 35 atoms): 14 to 384 s each on 4 vCPUs (AMD EPYC).", "PBE0-D3(BJ) relaxations and vibrations, in the DFT code, 2 runs (29 to 35 atoms): 437 to 516 s each on 16 vCPUs (AMD EPYC).", "single points in four functionals, with PBE0's charges and bond orders, in the DFT code, 3 runs (29 to 35 atoms): 346 to 397 s each on 16 vCPUs (AMD EPYC, Intel Xeon).", "PBE0-D3(BJ) relaxations and vibrations, in the DFT code (6 atoms): 10 s on 4 vCPUs (AMD EPYC).", "single points in four functionals, with PBE0's charges and bond orders, in the DFT code (6 atoms): 17 s on 4 vCPUs (AMD EPYC).", "CCSD(T) in a triple-zeta basis, and MP2 in a quadruple-zeta one, in the DFT code, 3 runs (29 to 35 atoms): 67 to 139 s each on one H200.", "CCSD(T) in a triple-zeta basis, and MP2 in a quadruple-zeta one, in the DFT code (6 atoms): 5 s on 4 vCPUs (AMD EPYC).", "search for the saddle point, with the learned potential OrbMol-v2 (35 atoms): 1,329 s on 4 vCPUs (AMD EPYC).", "PBE0-D3(BJ) saddle search and vibrations, in the DFT code (35 atoms): 1,110 s on 16 vCPUs (AMD EPYC)."]}